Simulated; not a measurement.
{"formula": "TiNi6Ga", "space_group": "P4/mmm", "property": "optical response and colour of a metal", "method": {"name": "r²SCAN", "program": "dft", "known_error": "In our tests on 21 metals, its reflectance near 633 nm missed the measured one by 4 percentage points in the median, but by 19 to 28 in copper, TiN and AuAl₂, and in an earlier test by 38 in VN."}, "notes": ["The spectrum is that of independent particles, without local fields or spin–orbit coupling. The free electrons' damping isn't calculated, but taken as 0.1 eV. The transitions between bands are smeared by 0.1 eV, and their lifetimes, which would smooth peaks and dips, are left out.", "A reflectance is a flat surface's at normal incidence, and the colour is that of its mirror reflection in daylight. They and ε are means over polarisations. The film is free-standing and has that mean ε, and the sunlight is AM1.5G. The sphere is far smaller than the wavelength, and a value for a range is a mean over photon energy.", "These are the figures of the magnetic order that is given, and can change much with that order. The plasma energy and colour can be far off if the moments are false.", "The lowest plasmon is taken as the first energy at which ε₁ rises through zero with an ε₂ under 2, or under 5 if that zero is sharp. The strongest peak of energy loss can lie far higher. Over 8 eV ε₁ often grazes zero, so the plasmon can be many eV wide, and another zero could have counted. Its energy hasn't been tested against measurement."], "caution": "The crystal's structure or ground state is in some doubt; see the notes after the results.", "values": {"unscreened_plasma_energy_of_free_electrons_eV": 3.11, "least_unscreened_plasma_energy_over_polarisations_eV": 3.01, "polarisation_of_plasmon_and_onset": "none, as they are those of the mean ε", "lowest_plasmon_eV": 13.43, "interband_onset_eV": null, "reflectance_percent": {"450 nm": 61, "550 nm": 64, "633 nm": 71, "650 nm": 72}, "permittivity_at_633_nm": {"ε1": -16, "ε2": 36}, "interband_ε2": {"0.5 eV": 22, "0.75 eV": 42, "1 eV": 56, "1.25 eV": 54, "1.5 eV": 49, "2 eV": 33, "3 eV": 15, "5 eV": 7.2}, "plasmonic_quality_−ε1/ε2_at_633_nm": 0.44, "colour_CIELAB": {"L*": 85, "a*": 3, "b*": 3, "C*": 5}, "sunlight_absorbed_by_an_opaque_piece_percent": 35, "daylight_through_a_10_nm_film_percent": 15, "width_of_hyperbolic_range_eV": 0.0, "absorption_of_a_small_sphere_in_water_um2_per_um3": {"400 to 700 nm": 12, "700 to 1350 nm": 2.5}, "mean_interband_ε2_from_800_to_2500_nm": 47}, "structure": {"cell": {"a": 3.568, "c": 7.042}, "sites": [["Ti", "1a", 0, 0, 0], ["Ni", "1c", 0.5, 0.5, 0], ["Ni", "1d", 0.5, 0.5, 0.5], ["Ni", "4i", 0, 0.5, 0.2521], ["Ga", "1b", 0, 0, 0.5]], "relaxed_in": "r²SCAN", "starting_structure": "a calculated one from the Materials Project"}, "ground_state": {"method": "r²SCAN", "program": "dft", "energy_above_hull_meV_per_atom": 0, "magnetic_order": "ferromagnetic", "kind_of_order_is_decided_in_this_method": false}, "notes_on_the_results": {"notes": ["The free electrons' plasma energy is 3.11 eV (3.2 across c and 3.0 along c). The mean ε₁ first rises through zero at 0.39 eV, but with an ε₂ of 33 that is too damped to count as a plasmon. The lowest zero that is sharp, or has little loss, is the plasmon at 13.43 eV.", "Up to 8 eV, the mean ε₂ of the transitions between bands has local peaks of 57 at 1.1 eV and 5.9 at 7.0 eV. It is already over 1 at 0.3 eV, the lowest energy that is looked at, so no onset is given. A clear window, in which it stays under 1 just above the plasmon, is looked for only where the plasmon lies under 5 eV.", "At 633 nm, depending on the polarisation, it reflects 70% across c and 73% along c, a contrast of 3 points.", "The absorption of a small sphere of it in water has no strong, clear peak between 0.5 and 5 eV, but rises to 73 μm² per μm³ by 5 eV. The sphere's plasmon needs ε₁ near −3.5 and a small ε₂.", "From 1.70 eV to 1.76 eV, ε₁ is negative for one polarisation and positive for another. But to count as hyperbolic it has to be larger in size than ε₂ in both, and no such range is 0.05 eV wide. Within that stretch it comes nearest at 1.72 eV, where ε is 3.7 + 51i across c and −3.6 + 59i along c.", "The remaining notes are on the crystal's structure and ground state.", "The magnetic order is undecided, since the lowest states are too close to rank with confidence. DFT often gives a metal weak moments that the real one lacks, so this one's may not be real."]}, "run_times": {"this_property": ["r²SCAN single point with independent-particle optics (8 atoms, 968 k-points, 484-point k-mesh for the optics, 134 bands, k·p interpolation between the k-points, spin-polarised): 2.6 min on 4 vCPUs (AMD EPYC)."]}}